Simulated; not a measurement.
{"material": "YH₂ on Si(001)", "family": "metallic compounds on silicon and germanium", "design": {"semiconductor": "Si", "face": "(001)", "contact": "YH2"}, "name": "YH₂ on Si(001)", "semiconductor": "Si", "semiconductor_face": "(001)", "contact": "YH2", "contact_structure": "relaxed from COD 9009050", "contact_space_group": "Fm-3m", "spin": "none, so any magnetic order is left out", "terminating_element": null, "segregated_element": null, "method": "Periodic cells of alternating semiconductor and contact, each with two interfaces and its own orientation of the contact, which takes the strain. The learned potential PET-MAD chose each cell's endings and arrangement. Our DFT code then relaxed all but the semiconductor's middle in r²SCAN (PAW, 480 eV). A barrier joins r²SCAN's Fermi level to the bulk's HSE06 band edges through the electrostatic potential in that middle, with spin–orbit coupling in the valence edge. It and the interface energy are means of the cell's two interfaces. The interface energy is against the bulk semiconductor and the strained contact, whose strain energy is the learned potential's, at the chemical potentials given, and against the pure element for any added atoms. A relaxation has settled once its forces are under 0.12 eV/Å and the next step promises under 0.03 eV, or once they are under 0.35 eV/Å and two steps have gained under 0.03 eV.", "check_against_measurements": {"summary": "This method failed its comparison with measurements on such contacts. Against published barriers of 12 compound contacts on Si and Ge, half of them sputtered nitrides and most with one reading, it was 0.30 eV off (root mean square). The difference between two contacts was 0.36 eV off, which is worse than the 0.26 eV of predicting none, and had the right sign in only 7 of 18 pairs that differ by 0.2 eV or more. Three of the nitrides, including the worst miss, had an amorphous layer at the interface, which the calculation lacks, but it fails without them too. SiGe and interface energies are unchecked. So these values are this method's, and aren't known to be a real contact's.", "properties": {}}, "notes": ["with one cell, the barrier is that of the arrangement found, and another search could give a different one", "every interface is clean and at 0 K; the search lets the outer 3 to 4 Å of each crystal mix, which for a reactive metal can take up most or all of the contact, as that may be only 11 Å thick", "the search is short and can miss the lowest arrangement, and the barriers have no image lowering or band bending", "the k-mesh is shifted to leave out the zone's centre, so states at a band's very edge aren't sampled; a negative barrier means that the Fermi level lies in the band, and its size is rough", "VASP supplied the band edges' small steps from the k-mesh to the true extrema, and the spin–orbit shift"], "caution": "Some of these results are doubtful; see the notes after them.", "electron_barrier_eV": 0.03, "hole_barrier_eV": 1.09, "hse06_band_gap_eV": 1.12, "interface_energy_J_per_m2": 0.09, "values_are": "means over the cells", "cells_without_a_result": 0, "barrier_standard_error_eV": 0.14, "barrier_standard_error_is": "from the 0.14 eV by which such a contact's cells usually scatter", "chemical_potentials_against_the_elements_eV": {"Si": 0.0, "Y": -1.22, "H": -0.61}, "cells": [{"contact_face": "(100)", "contact_strains_percent": [4.6, 4.6], "area_angstrom2": 59.2, "formula": "H40Si64Y24", "electron_barrier_eV": 0.03, "hole_barrier_eV": 1.09, "interface_energy_J_per_m2": 0.09, "k_mesh": [4, 4, 1], "largest_force_eV_per_angstrom": 0.035, "relaxation_settled": true, "thickest_mixed_layer_angstrom": 0.0, "contact_atoms": 64, "contact_atoms_over_3.6_angstrom_from_the_semiconductors": 40, "structure_from_the_learned_potential": {"lattice_angstrom": [[7.693, 0.0, 0.0], [0.0, 7.693, 0.0], [-1.92, -3.857, 35.613]], "species": ["Y", "Y", "Y", "Y", "H", "H", "H", "H", "H", "H", "H", "H", "Y", "Y", "Y", "Y", "Si", "Si", "Si", "Si", "Si", "Si", "Si", "Si", "Si", "Si", "Si", "Si", "Si", "Si", "Si", "Si", "Si", "Si", "Si", "Si", "Si", "Si", "Si", "Si", "Si", "Si", "Si", "Si", "Si", "Si", "Si", "Si", "Si", "Si", "Si", "Si", "Si", "Si", "Si", "Si", "Si", "Si", "Si", "Si", "Si", "Si", "Si", "Si", "Si", "Si", "Si", "Si", "Si", "Si", "Si", "Si", "Si", "Si", "Si", "Si", "Si", "Si", "Si", "Si", "Y", "Y", "Y", "Y", "H", "H", "H", "H", "H", "H", "H", "H", "Y", "Y", "Y", "Y", "H", "H", "H", "H", "H", "H", "H", "H", "Y", "Y", "Y", "Y", "H", "H", "H", "H", "H", "H", "H", "H", "Y", "Y", "Y", "Y", "H", "H", "H", "H", "H", "H", "H", "H"], "cartesian_positions_angstrom": [[3.849, 5.777, -13.962], [3.849, 1.931, -13.962], [7.695, 5.777, -13.962], [7.695, 1.931, -13.962], [7.694, 3.856, -12.79], [3.848, 3.856, -12.79], [7.694, 7.703, -12.79], [3.848, 7.703, -12.79], [1.925, 5.782, -12.733], [1.925, 1.935, -12.733], [5.771, 1.935, -12.733], [5.771, 5.782, -12.733], [5.773, 3.855, -11.442], [1.926, 3.855, -11.442], [1.926, 7.702, -11.442], [5.773, 7.702, -11.442], [3.852, 5.778, -10.247], [7.698, 5.778, -10.247], [3.852, 1.931, -10.247], [7.698, 1.931, -10.247], [1.93, 5.773, -8.841], [1.93, 1.927, -8.841], [5.776, 5.773, -8.841], [5.776, 1.927, -8.841], [1.927, 7.696, -7.476], [1.927, 3.85, -7.476], [5.772, 3.85, -7.476], [5.772, 7.696, -7.476], [3.849, 3.847, -6.122], [3.849, 0.001, -6.123], [0.002, 3.847, -6.124], [0.002, 0.001, -6.124], [3.846, 5.77, -4.76], [3.846, 1.923, -4.76], [0.0, 5.77, -4.76], [0.0, 1.923, -4.76], [5.77, 1.923, -3.4], [5.77, 5.77, -3.4], [1.923, 1.923, -3.4], [1.923, 5.77, -3.4], [5.77, 3.846, -2.04], [5.77, 7.693, -2.04], [1.923, 3.846, -2.04], [1.923, 7.693, -2.04], [0.0, 0.0, -0.68], [0.0, 3.846, -0.68], [3.846, 0.0, -0.68], [3.846, 3.846, -0.68], [0.0, 1.923, 0.68], [0.0, 5.77, 0.68], [3.846, 1.923, 0.68], [3.846, 5.77, 0.68], [1.923, 5.77, 2.04], [1.923, 1.923, 2.04], [5.77, 5.77, 2.04], [5.77, 1.923, 2.04], [1.923, 7.693, 3.4], [1.923, 3.846, 3.4], [5.77, 7.693, 3.4], [5.77, 3.846, 3.4], [3.846, 3.846, 4.76], [3.846, 0.0, 4.76], [0.0, 3.846, 4.76], [0.0, 0.0, 4.76], [3.846, 5.769, 6.121], [3.844, 1.923, 6.122], [7.692, 5.769, 6.123], [7.692, 1.923, 6.123], [1.923, 5.766, 7.474], [5.767, 1.919, 7.474], [5.767, 5.766, 7.475], [1.923, 1.919, 7.475], [1.922, 3.843, 8.84], [5.768, 3.842, 8.84], [1.922, 7.689, 8.84], [5.768, 7.689, 8.84], [3.843, 7.688, 10.246], [3.843, 3.841, 10.246], [7.69, 3.841, 10.247], [7.69, 7.688, 10.247], [1.916, 1.917, 11.438], [5.762, 1.917, 11.438], [1.916, 5.764, 11.438], [5.762, 5.764, 11.438], [1.918, 7.688, 12.727], [1.918, 3.842, 12.727], [5.764, 3.842, 12.727], [5.764, 7.688, 12.727], [3.841, 1.92, 12.788], [7.687, 5.766, 12.788], [3.841, 5.766, 12.788], [7.687, 1.92, 12.788], [7.689, 3.84, 13.954], [3.843, 7.686, 13.954], [7.689, 7.686, 13.954], [3.843, 3.84, 13.954], [7.69, 5.766, 15.265], [7.69, 1.919, 15.265], [3.844, 5.766, 15.265], [3.844, 1.919, 15.265], [1.918, 3.846, 15.256], [1.918, -0.001, 15.256], [5.765, 3.846, 15.256], [5.765, -0.001, 15.256], [5.768, 1.917, 16.529], [5.768, 5.763, 16.529], [1.922, 1.917, 16.529], [1.922, 5.763, 16.529], [5.77, 3.843, 17.803], [5.77, 7.689, 17.803], [1.923, 3.843, 17.803], [1.923, 7.689, 17.803], [7.691, 1.923, 17.806], [7.691, 5.769, 17.806], [3.845, 1.923, 17.806], [3.845, 5.769, 17.806], [3.848, 7.688, 19.078], [3.848, 3.841, 19.078], [7.694, 7.688, 19.078], [7.694, 3.841, 19.078], [3.85, 1.921, 20.352], [3.85, 5.768, 20.352], [7.696, 1.921, 20.352], [7.696, 5.768, 20.352], [5.771, 0.002, 20.343], [5.771, 3.848, 20.343], [1.924, 0.002, 20.343], [1.924, 3.848, 20.343]]}, "structure_relaxed_in_r2scan": {"lattice_angstrom": [[7.693, 0.0, 0.0], [0.0, 7.693, 0.0], [-1.925, -3.856, 35.487]], "species": ["Y", "Y", "Y", "Y", "H", "H", "H", "H", "H", "H", "H", "H", "Y", "Y", "Y", "Y", "Si", "Si", "Si", "Si", "Si", "Si", "Si", "Si", "Si", "Si", "Si", "Si", "Si", "Si", "Si", "Si", "Si", "Si", "Si", "Si", "Si", "Si", "Si", "Si", "Si", "Si", "Si", "Si", "Si", "Si", "Si", "Si", "Si", "Si", "Si", "Si", "Si", "Si", "Si", "Si", "Si", "Si", "Si", "Si", "Si", "Si", "Si", "Si", "Si", "Si", "Si", "Si", "Si", "Si", "Si", "Si", "Si", "Si", "Si", "Si", "Si", "Si", "Si", "Si", "Y", "Y", "Y", "Y", "H", "H", "H", "H", "H", "H", "H", "H", "Y", "Y", "Y", "Y", "H", "H", "H", "H", "H", "H", "H", "H", "Y", "Y", "Y", "Y", "H", "H", "H", "H", "H", "H", "H", "H", "Y", "Y", "Y", "Y", "H", "H", "H", "H", "H", "H", "H", "H"], "cartesian_positions_angstrom": [[3.848, 5.776, -13.923], [3.848, 1.929, -13.923], [7.695, 5.776, -13.923], [7.695, 1.929, -13.923], [7.695, 3.853, -12.783], [3.849, 3.853, -12.783], [7.695, 7.699, -12.783], [3.849, 7.699, -12.783], [1.925, 5.776, -12.703], [1.925, 1.929, -12.703], [5.771, 1.929, -12.703], [5.771, 5.776, -12.703], [5.772, 3.852, -11.436], [1.925, 3.852, -11.436], [1.925, 7.699, -11.436], [5.772, 7.699, -11.436], [3.849, 5.775, -10.279], [7.695, 5.775, -10.279], [3.849, 1.929, -10.279], [7.695, 1.929, -10.279], [1.926, 5.772, -8.864], [1.926, 1.926, -8.864], [5.772, 5.772, -8.864], [5.772, 1.926, -8.864], [1.925, 7.695, -7.496], [1.925, 3.849, -7.496], [5.771, 3.849, -7.496], [5.771, 7.695, -7.496], [3.847, 3.847, -6.131], [3.847, 0.001, -6.131], [0.001, 3.847, -6.131], [0.001, 0.001, -6.131], [3.846, 5.77, -4.76], [3.846, 1.923, -4.76], [0.0, 5.77, -4.76], [0.0, 1.923, -4.76], [5.77, 1.923, -3.4], [5.77, 5.77, -3.4], [1.923, 1.923, -3.4], [1.923, 5.77, -3.4], [5.77, 3.846, -2.04], [5.77, 7.693, -2.04], [1.923, 3.846, -2.04], [1.923, 7.693, -2.04], [0.0, 0.0, -0.68], [0.0, 3.846, -0.68], [3.846, 0.0, -0.68], [3.846, 3.846, -0.68], [0.0, 1.923, 0.68], [0.0, 5.77, 0.68], [3.846, 1.923, 0.68], [3.846, 5.77, 0.68], [1.923, 5.77, 2.04], [1.923, 1.923, 2.04], [5.77, 5.77, 2.04], [5.77, 1.923, 2.04], [1.923, 7.693, 3.4], [1.923, 3.846, 3.4], [5.77, 7.693, 3.4], [5.77, 3.846, 3.4], [3.846, 3.846, 4.76], [3.846, 0.0, 4.76], [0.0, 3.846, 4.76], [0.0, 0.0, 4.76], [3.845, 5.769, 6.135], [3.846, 1.923, 6.135], [7.692, 5.769, 6.135], [7.692, 1.923, 6.135], [1.923, 5.767, 7.503], [5.768, 1.92, 7.503], [5.768, 5.767, 7.503], [1.923, 1.92, 7.503], [1.922, 3.843, 8.875], [5.768, 3.843, 8.875], [1.922, 7.69, 8.875], [5.768, 7.69, 8.875], [3.845, 7.688, 10.292], [3.845, 3.842, 10.292], [7.691, 3.842, 10.292], [7.691, 7.688, 10.292], [1.921, 1.919, 11.463], [5.767, 1.919, 11.463], [1.921, 5.765, 11.463], [5.767, 5.765, 11.463], [1.921, 7.688, 12.734], [1.921, 3.842, 12.734], [5.768, 3.842, 12.734], [5.768, 7.688, 12.734], [3.844, 1.918, 12.813], [7.69, 5.765, 12.813], [3.844, 5.765, 12.813], [7.69, 1.918, 12.813], [7.691, 3.842, 13.964], [3.845, 7.688, 13.964], [7.691, 7.688, 13.964], [3.845, 3.842, 13.964], [7.692, 5.765, 15.244], [7.692, 1.918, 15.244], [3.845, 5.765, 15.244], [3.845, 1.918, 15.244], [1.922, 3.842, 15.239], [1.922, -0.005, 15.239], [5.768, 3.842, 15.239], [5.768, -0.005, 15.239], [5.769, 1.919, 16.52], [5.769, 5.765, 16.52], [1.922, 1.919, 16.52], [1.922, 5.765, 16.52], [5.77, 3.842, 17.775], [5.77, 7.689, 17.775], [1.923, 3.842, 17.775], [1.923, 7.689, 17.775], [7.692, 1.919, 17.769], [7.692, 5.766, 17.769], [3.846, 1.919, 17.769], [3.846, 5.766, 17.769], [3.846, 7.689, 19.021], [3.846, 3.842, 19.021], [7.693, 7.689, 19.021], [7.693, 3.842, 19.021], [3.847, 1.92, 20.299], [3.847, 5.766, 20.299], [7.694, 1.92, 20.299], [7.694, 5.766, 20.299], [5.77, -0.004, 20.294], [5.77, 3.843, 20.294], [1.924, -0.004, 20.294], [1.924, 3.843, 20.294]]}}], "notes_on_the_results": {"notes": ["the chemical potentials given are in the middle of the range that the two crystals allow; the search could add or remove atoms at those, as if from a reservoir, and the interface energy includes what that gained; had the two crystals been their only source, with pure elements left over, the same cells would give about 0.8 J/m², or less if those elements reacted in turn", "at electron barriers under 0.11 eV the Fermi level is inside r²SCAN's own conduction band, whose electrons may hold the barrier up"]}, "run_times": ["structure search with the learned potential PET-MAD, 5 runs (128 to 196 atoms): 815 to 1,341 s each on 16 vCPUs (AMD EPYC).", "r²SCAN relaxation in our DFT code (128 atoms): 41 s on 16 vCPUs (AMD EPYC).", "r²SCAN single point in our DFT code (128 atoms): 111 s on 16 vCPUs (AMD EPYC)."]}